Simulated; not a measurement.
{"property": "hyperfine couplings of a paramagnetic defect, as ESR and ENDOR would see them", "host": "4H-SiC", "formula": "SiC", "defect": "Ga on a site of Si", "symbol": "Ga_Si", "charge": 0, "spin_S": "1/2", "lies_on": "the hexagonal site of Si", "method": "Every coupling is calculated by DFT, and not measured, in the plane-wave PAW program VASP 6.6.1 (a patched build), with the tensors as in Szász, Hornos, Marsman and Gali (Phys. Rev. B 88, 075202). Each is under its method's name: the screened hybrid HSE06; DD-PBE0, an unscreened hybrid with a share of 1/ε∞ = 0.151 of exact exchange (with ε∞ from r²SCAN in our DFT code); the meta-GGA r²SCAN; or the GGA PBEsol. With less exact exchange a trapped carrier tends to spread further. The cell has 160 sites, on r²SCAN's lattice from our DFT code, with the Γ point alone, a cutoff of 405 eV and the PAW files C, Ga_d_GW and Si_GW. The starting structure and the spin came from an earlier search over sites, shapes and spins, in r²SCAN and HSE06 in our DFT code. HSE06 relaxed it at that spin, aiming at forces under 0.05 eV/Å. Each method was then made self-consistent at that one structure and spin, from HSE06's orbitals. To show the one k-point's error, which is probably smaller in the hybrids, PBEsol was also run on a 2×2×2 Monkhorst–Pack mesh. The contact term includes VASP's perturbative term for the core's polarisation at C, which VASP finds with a GGA's potential in every method. It leaves out the frozen core's polarisation at Ga and Si. The calculation is scalar-relativistic, with no spin–orbit coupling, and so has no g shift and no orbital term. It has no vibrations either. Nuclear spins, moments and abundances are from EasySpin's table, after Stone (IAEA INDC(NDS)-0658 and 0650).", "lab_check": "For nuclei other than transition-metal guests' own, the method passed its check against 73 measured couplings of 45 centres: HSE06's median error in a coupling's size was 7%, with 65 within 30%. DD-PBE0's was 7%, r²SCAN's 10% and PBEsol's 19%. HSE06's median error in 16 measured quadrupole couplings' sizes was 8%, and 58 of 71 centres had the point group of their source's model. Signs weren't checked, and many of the measured values were read from abstracts or from others' tables. Another 8 measured centres have no finished calculation.", "known_error": "In tests in HSE06 on a few centres, the largest coupling of the atom with the most spin changed by up to 7% in a cell twice as large (5 centres, in SiC, AlN, Si₃N₄ and HfO₂), by up to 3% with a higher cutoff and finer grids (9 centres), and by under 1% when relaxed further (10). In the first two of those tests, weaker couplings changed by up to 11% and 6%. All of those were at the Γ point. For five more centres in smaller cells of InGaZnO₄, In₂O₃ and ZnO, three of them at a mean-value point, the higher cutoff and finer grids changed none by over 4%. In narrower gaps the spin reaches further, and the errors are larger: for Se⁺ in Si, in PBEsol, 512 sites on a mesh changed the nearest Si's coupling by about 20%, and a weaker one by over a factor of two. Each PAW file was tested on a few small radicals or free ions, against all-electron X2C in PySCF in the same functional, with the coupling's operator by our own code. Each isotope below has VASP's error in a for the worst test with s-like spin, and for the worst with pure p or d spin, whose a comes from polarisation alone, where there was such a test. Those errors are percentages of the all-electron HSE06 value, and a positive one lies on the side away from zero. With p or d spin, much of r²SCAN's and PBEsol's difference from HSE06 in a is this error in the core's treatment, so b and the atoms' spins compare the functionals more fairly. The field gradients weren't tested in that way. Quadrupole couplings of B, Zn, Ga, Ge and In may be somewhat off. Searching 61 defects again, with three times the random moves, found a lower state at 7 of their 183 stable charges (4%).", "definitions": "Couplings are for H = S·A·I, with the state's whole spin S, and include the sign of the isotope's magnetic moment. The isotropic part a is the contact term. The axial part b is half of the dipolar principal value of largest size, so an axial tensor has a + 2b along its axis and a − b across it. At g = 2, 28.0 MHz splits a line by 1 mT. Vzz is the electric field gradient's principal value of largest size, and η is |Vxx − Vyy|/|Vzz|. In the methods other than HSE06, b and Vzz are from the principal values whose axes lie nearest to HSE06's. An atom's spin is the net spin, in electrons, of all the space that is nearer to it than to any other atom, so a vacancy's is shared among its neighbours. The parts by angular momentum are those within its PAW sphere, which misses much of a diffuse orbital and can take in some of a neighbour's. Places are in Å from the defect's middle. They and the axes are in the Cartesian frame of the primitive cell below. A small v is a vacancy.", "notes": ["In PBEsol on the mesh a level is partly filled, or a filled one lies above an empty one, so there the state isn't a gapped ground state at this spin."], "structure_in_HSE06": {"in_words": "One Ga lies on a 4-fold site of Si, with 4 C at 1.98 to 2.06 Å.", "atoms_as_element_x_y_z_spin": ["Ga 0.00 0.00 0.00 0.03", "C -1.62 -0.90 -0.69 0.03", "C 0.01 0.03 1.98 0.02", "C 1.66 -0.89 -0.70 0.13", "C 0.03 1.93 -0.71 0.21"]}, "spin_on_all_atoms_by_element": {"HSE06": {"C": 0.94, "Ga": 0.03, "Si": 0.03}, "DD-PBE0": {"C": 0.93, "Ga": 0.03, "Si": 0.04}, "r²SCAN": {"C": 0.95, "Ga": 0.02, "Si": 0.03}, "PBEsol": {"C": 0.9, "Ga": 0.02, "Si": 0.08}, "PBEsol on the mesh": {"C": 0.89, "Ga": 0.02, "Si": 0.09}}, "isotopes": {"⁶⁹Ga": {"I": "3/2", "γ/2π_MHz/T": 10.248, "Q_barn": 0.171, "natural_abundance_percent": 60.108, "tests_on_radicals": {"with s-like spin": {"all_electron_a_in_HSE06_MHz": 1783, "VASP's_error_percent": {"HSE06": -1, "r²SCAN": -3, "PBEsol": 0}}, "with pure p spin": {"all_electron_a_in_HSE06_MHz": -310, "VASP's_error_percent": {"HSE06": 22, "r²SCAN": 31, "PBEsol": 5}}, "VASP's_error_in_b_in_HSE06_percent": -2}}, "¹³C": {"I": "1/2", "γ/2π_MHz/T": 10.708, "natural_abundance_percent": 1.07, "tests_on_radicals": {"with s-like spin": {"all_electron_a_in_HSE06_MHz": 288, "VASP's_error_percent": {"HSE06": 1, "r²SCAN": 9, "PBEsol": 5}}, "with pure p spin": {"all_electron_a_in_HSE06_MHz": 83.2, "VASP's_error_percent": {"HSE06": 5, "r²SCAN": 40, "PBEsol": 19}}, "VASP's_error_in_b_in_HSE06_percent": 3}}, "²⁹Si": {"I": "1/2", "γ/2π_MHz/T": -8.465, "natural_abundance_percent": 4.6832, "tests_on_radicals": {"with s-like spin": {"all_electron_a_in_HSE06_MHz": -416, "VASP's_error_percent": {"HSE06": 1, "r²SCAN": -5, "PBEsol": 2}}, "with pure p spin": {"all_electron_a_in_HSE06_MHz": -145, "VASP's_error_percent": {"HSE06": 3, "r²SCAN": -15, "PBEsol": 8}}, "VASP's_error_in_b_in_HSE06_percent": -1}}}, "about_the_shells": "No symmetry was imposed on the runs. The approximate point group has those of the crystal's operations that keep the nearby atoms within 0.07 Å (0.2 Å in a flexible network, if its bonds match), and the main spins and their couplings within 15%, in HSE06 or on a mesh if one was run. Spins and tensors are averaged over it, since the supercell and its k-point often have less symmetry than the defect. Where they split like nuclei by more than that, the group found is too low. A shell is the nuclei of one element that lie about as far from the defect's middle and whose principal values match within about 5% of the largest, by symmetry or by chance. Its values are their mean, and its place, neighbours and axis are those of one of them. Only the defect's own atoms, those with the most spin and the most strongly coupled are given, and none that lies nearly as close to the defect's image in the next cell. The values are for one frozen structure, whose spin can be gathered on fewer atoms than ESR finds. A real centre that hops or tunnels between like distortions shows their average, and one on another of the host's sites may differ.", "shells": [{"nucleus": "⁶⁹Ga", "count": 1, "role": "the defect's own", "place_Å": "0.00 0.00 0.00", "from_the_nearest_atom_with_the_most_spin_Å": 2.06, "neighbours": "4 C at 1.98 to 2.06 Å", "spin_on_each_atom": {"HSE06": 0.029, "DD-PBE0": 0.025, "r²SCAN": 0.021, "PBEsol": 0.02, "PBEsol on the mesh": 0.024}, "spin_in_its_sphere_in_HSE06": {"s": -0.006, "p": 0.031, "d": 0.014}, "isotropic_a_MHz": {"HSE06": -127, "DD-PBE0": -92.0, "r²SCAN": -74.5, "PBEsol": -35.5, "PBEsol on the mesh": -35.1}, "axial_b_MHz": {"HSE06": 24.8, "DD-PBE0": 20.5, "r²SCAN": 17.0, "PBEsol": 13.9, "PBEsol on the mesh": 10.2}, "principal_values_in_HSE06_MHz": [-152, -151, -77.2], "axis_of_b_in_HSE06": "-0.34 0.94 -0.10", "quadrupole_coupling_eQVzz/h_MHz": {"HSE06": 29.9, "DD-PBE0": 26.0, "r²SCAN": 23.1, "PBEsol": 20.0, "PBEsol on the mesh": 18.2}, "η_in_HSE06": 0.33}, {"nucleus": "¹³C", "count": 1, "role": "the one with the most spin in HSE06", "place_Å": "0.03 1.93 -0.71", "neighbours": "3 Si at 1.85 to 1.87 Å and 1 Ga at 2.06 Å", "spin_on_each_atom": {"HSE06": 0.214, "DD-PBE0": 0.174, "r²SCAN": 0.149, "PBEsol": 0.114, "PBEsol on the mesh": 0.102}, "spin_in_its_sphere_in_HSE06": {"s": 0.006, "p": 0.121}, "isotropic_a_MHz": {"HSE06": 18.0, "DD-PBE0": 13.0, "r²SCAN": 20.9, "PBEsol": 7.54, "PBEsol on the mesh": 6.49}, "core's_part_of_a_in_HSE06_MHz": -25.0, "axial_b_MHz": {"HSE06": 21.5, "DD-PBE0": 17.6, "r²SCAN": 15.2, "PBEsol": 11.3}, "principal_values_in_HSE06_MHz": [61.0, -3.55, -3.44], "axis_of_b_in_HSE06": "-0.20 0.96 -0.18"}, {"nucleus": "¹³C", "count": 1, "place_Å": "1.66 -0.89 -0.70", "from_the_nearest_atom_with_the_most_spin_Å": 3.26, "neighbours": "3 Si at 1.85 to 1.87 Å and 1 Ga at 2.01 Å", "spin_on_each_atom": {"HSE06": 0.129, "DD-PBE0": 0.11, "r²SCAN": 0.095, "PBEsol": 0.077, "PBEsol on the mesh": 0.074}, "spin_in_its_sphere_in_HSE06": {"s": 0.004, "p": 0.075}, "isotropic_a_MHz": {"HSE06": 10.4, "DD-PBE0": 7.9, "r²SCAN": 13.5, "PBEsol": 4.77, "PBEsol on the mesh": 4.56}, "core's_part_of_a_in_HSE06_MHz": -15.6, "axial_b_MHz": {"HSE06": 13.5, "DD-PBE0": 11.5, "r²SCAN": 10.1, "PBEsol": 7.9, "PBEsol on the mesh": 6.28}, "principal_values_in_HSE06_MHz": [37.3, -3.14, -2.96], "axis_of_b_in_HSE06": "-0.56 0.82 0.07"}, {"nucleus": "¹³C", "count": 1, "place_Å": "-1.52 4.48 -0.66", "from_the_nearest_atom_with_the_most_spin_Å": 2.98, "neighbours": "4 Si at 1.89 to 1.91 Å", "spin_on_each_atom": {"HSE06": 0.083, "DD-PBE0": 0.073, "r²SCAN": 0.065, "PBEsol": 0.055, "PBEsol on the mesh": 0.043}, "spin_in_its_sphere_in_HSE06": {"s": 0.003, "p": 0.052}, "isotropic_a_MHz": {"HSE06": 7.67, "DD-PBE0": 5.83, "r²SCAN": 11.0, "PBEsol": 3.81, "PBEsol on the mesh": 3.96}, "core's_part_of_a_in_HSE06_MHz": -10.7, "axial_b_MHz": {"HSE06": 9.32, "DD-PBE0": 8.18, "r²SCAN": 7.36, "PBEsol": 6.02, "PBEsol on the mesh": 4.07}, "principal_values_in_HSE06_MHz": [26.3, -1.71, -1.61], "axis_of_b_in_HSE06": "-0.35 0.93 -0.09"}, {"nucleus": "²⁹Si", "count": 1, "caution": "Some of these results are doubtful; see the notes after them.", "place_Å": "-1.54 2.69 -0.01", "from_the_nearest_atom_with_the_most_spin_Å": 1.87, "neighbours": "4 C at 1.87 to 1.91 Å", "spin_on_each_atom": {"HSE06": 0.007, "DD-PBE0": 0.008, "r²SCAN": 0.005, "PBEsol": 0.008, "PBEsol on the mesh": 0.007}, "spin_in_its_sphere_in_HSE06": {"s": -0.002, "p": 0.002, "d": 0.009}, "isotropic_a_MHz": {"HSE06": 22.5, "DD-PBE0": 17.1, "r²SCAN": 14.9, "PBEsol": 8.35, "PBEsol on the mesh": 5.81}, "axial_b_MHz": {"HSE06": -2.46, "DD-PBE0": -2.06, "r²SCAN": -1.68, "PBEsol": -1.44, "PBEsol on the mesh": -0.96}, "principal_values_in_HSE06_MHz": [25.5, 24.5, 17.6], "axis_of_b_in_HSE06": "-0.57 0.81 0.12", "notes_on_the_results": {"caution": ["Between the one k-point and the mesh, PBEsol differs by over a third in this shell's largest hyperfine coupling, so every method is rough there."]}}, {"nucleus": "¹³C", "count": 1, "place_Å": "3.10 -3.53 -0.66", "from_the_nearest_atom_with_the_most_spin_Å": 6.27, "neighbours": "4 Si at 1.89 to 1.90 Å", "spin_on_each_atom": {"HSE06": 0.066, "DD-PBE0": 0.059, "r²SCAN": 0.054, "PBEsol": 0.046, "PBEsol on the mesh": 0.037}, "spin_in_its_sphere_in_HSE06": {"s": 0.002, "p": 0.042}, "isotropic_a_MHz": {"HSE06": 5.92, "DD-PBE0": 4.64, "r²SCAN": 8.97, "PBEsol": 3.11, "PBEsol on the mesh": 3.43}, "core's_part_of_a_in_HSE06_MHz": -8.67, "axial_b_MHz": {"HSE06": 7.53, "DD-PBE0": 6.74, "r²SCAN": 6.13, "PBEsol": 5.1, "PBEsol on the mesh": 3.51}, "principal_values_in_HSE06_MHz": [21.0, -1.65, -1.57], "axis_of_b_in_HSE06": "-0.52 0.86 0.02"}, {"nucleus": "²⁹Si", "count": 1, "caution": "Some of these results are doubtful; see the notes after them.", "place_Å": "1.55 -2.63 -0.02", "from_the_nearest_atom_with_the_most_spin_Å": 4.86, "neighbours": "4 C at 1.87 to 1.90 Å", "spin_on_each_atom": {"HSE06": 0.01, "DD-PBE0": 0.009, "r²SCAN": 0.007, "PBEsol": 0.009, "PBEsol on the mesh": 0.008}, "spin_in_its_sphere_in_HSE06": {"s": -0.002, "p": 0.005, "d": 0.007}, "isotropic_a_MHz": {"HSE06": 16.5, "DD-PBE0": 12.9, "r²SCAN": 10.8, "PBEsol": 6.1, "PBEsol on the mesh": 3.75}, "axial_b_MHz": {"HSE06": -2.96, "DD-PBE0": -2.53, "r²SCAN": -2.08, "PBEsol": -1.81, "PBEsol on the mesh": -1.1}, "principal_values_in_HSE06_MHz": [19.8, 19.1, 10.6], "axis_of_b_in_HSE06": "-0.28 0.94 -0.17", "notes_on_the_results": {"caution": ["Between the one k-point and the mesh, PBEsol differs by over a third in this shell's largest hyperfine coupling, so every method is rough there."]}}, {"nucleus": "²⁹Si", "count": 1, "place_Å": "1.56 2.71 -0.02", "from_the_nearest_atom_with_the_most_spin_Å": 1.85, "neighbours": "4 C at 1.85 to 1.89 Å", "spin_on_each_atom": {"HSE06": 0.0, "DD-PBE0": 0.001, "r²SCAN": 0.0, "PBEsol": 0.003, "PBEsol on the mesh": 0.004}, "spin_in_its_sphere_in_HSE06": {"s": -0.002, "p": -0.003, "d": 0.005}, "isotropic_a_MHz": {"HSE06": 16.1, "DD-PBE0": 12.7, "r²SCAN": 12.2, "PBEsol": 7.14, "PBEsol on the mesh": 6.32}, "axial_b_MHz": {"HSE06": 0.3, "DD-PBE0": 0.25, "r²SCAN": 0.27, "PBEsol": 0.2, "PBEsol on the mesh": 0.05}, "principal_values_in_HSE06_MHz": [16.7, 16.1, 15.6]}], "agreement_between_methods": {"about": "Each is against HSE06. The overlap is 1 − Σ|s − s′|/Σ(|s| + |s′|) over all atoms, and is 1 where their spins are the same. The counts and the mean are over the shells above that have a principal value of 5 MHz or more in HSE06, and the mean is of the changes' sizes, in the principal value whose axis lies nearest to that of HSE06's largest.", "DD-PBE0": {"overlap_of_the_atoms'_spins": 0.92, "shells_with_the_same_sign_of_a": "8 of 8", "same_strongest_shell": true, "mean_change_in_the_largest_principal_value_percent": 20}, "r²SCAN": {"overlap_of_the_atoms'_spins": 0.85, "shells_with_the_same_sign_of_a": "8 of 8", "same_strongest_shell": true, "mean_change_in_the_largest_principal_value_percent": 20}, "PBEsol": {"overlap_of_the_atoms'_spins": 0.77, "shells_with_the_same_sign_of_a": "8 of 8", "same_strongest_shell": true, "mean_change_in_the_largest_principal_value_percent": 52}}, "host_crystal": {"space_group": "P6_3mc", "primitive_cell_Å": ["3.0779 0.0000 0.0000", "-1.5390 2.6655 0.0000", "0.0000 0.0000 10.0772"], "supercell_matrix": [[0, 4, 0], [2, -1, -1], [-5, -2, 0]], "nearest_image_Å": 12.3}, "run_times": ["a rough start in PBEsol or PBEsol+U, an HSE06 relaxation, and the couplings in HSE06 and then in the three other methods, and in PBEsol on a mesh, in VASP (160 atoms): 5,924 s on 16 vCPUs (AMD EPYC)."]}